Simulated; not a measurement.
{"formula": "ZrS2", "space_group": "P6_3mc", "property": "band gap under pressure", "method": {"name": "r²SCAN+rVV10, from cells of slightly less and more volume with the shape and atoms relaxed, at 0 K", "program": "dft", "known_error": "In our tests of r²SCAN on nine mostly stiff crystals without moments, the gap's dE/d ln V was on average 1.0 eV from the measured one and its dE/dP 7 meV per GPa, though a soft crystal's error per GPa can be many times that."}, "notes": ["Its molecules, chains or layers are only weakly bound to one another, so the modulus, and any slope per GPa, is rough.", "The remaining notes are on the crystal's structure and ground state.", "The gap in r²SCAN+rVV10 is typically 20 to 30% too narrow, by our tests."], "structure": {"cell": {"a": 3.677, "c": 11.854}, "sites": [["Zr", "2b", "1/3", "2/3", 0], ["S", "2a", 0, 0, 0.1216], ["S", "2b", "1/3", "2/3", 0.3785]], "relaxed_in": "r²SCAN+rVV10", "starting_structure": "a calculated one from the Open Quantum Materials Database"}, "values": {"gap_slope_with_pressure_meV_per_GPa": -144, "gap_slope_with_log_volume_eV": 4.04, "least_direct_gap_slope_with_log_volume_eV": 3.85, "hydrostatic_bulk_modulus_GPa": 28.2}, "measured": ["Measured on ZrS2 (P-3m1): bulk modulus 32.7 GPa (powder, synchrotron XRD without pressure medium)."], "ground_state": {"method": "r²SCAN+rVV10", "program": "dft", "energy_above_hull_meV_per_atom": 0, "band_gap_eV": 1.28, "magnetic_order": "none"}, "notes_on_the_results": {"notes": ["With 2% less and more volume (steps of 0.02 in ln V), and the shape and atoms relaxed, the pressure changes by +0.63 and −0.50 GPa, which is a bulk modulus of 28.2 GPa. Each 1% of volume changes a by 0.12% and c by 0.76%.", "The r²SCAN+rVV10 gap changes by −83 meV when squeezed and by +79 meV when stretched, so dE/d ln V is 4.04 eV and dE/dP is −143.6 meV per GPa.", "The least direct gap changes by −80 meV when squeezed and by +74 meV when stretched, so its dE/d ln V is 3.85 eV and its dE/dP is −136.7 meV per GPa."]}, "run_times": {"this_property": ["r²SCAN+rVV10 relaxation in a fixed cell, 5 runs (6 atoms, 400 k-points): from 6 s (1 step) to 19 s (3 steps) on 4 vCPUs (AMD EPYC), summing to 59 s.", "r²SCAN+rVV10 single point with band energies, 3 runs (6 atoms, 72 k-points, bands at 40 k-points): 4 to 9 s each on 4 vCPUs (AMD EPYC), summing to 21 s.", "Together these used 5.3 vCPU-minutes."]}}